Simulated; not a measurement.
{"formula": "Rb4BiPa3O12", "space_group": "Im-3m", "property": "refractive index and optical absorption", "method": {"name": "r²SCAN by independent particles, moved to HSE06's gap, without excitons, local fields, phonons or spin–orbit coupling", "program": "dft", "known_error": "In our tests on 54 crystals with direct gaps over 1.2 eV, it missed the refractive index measured below the gap by 3% on average, while Abbe numbers were about a quarter too high, and absorption near the edge was often only half the measured."}, "notes": ["If p, d or f levels of Bi and Pa form a band edge, spin–orbit coupling mixes them, which can brighten a weak or forbidden transition, though not one that parity forbids. r²SCAN misplaces the f levels of Pa, so the transitions from or to them are unreliable.", "The onsets share the error of HSE06's gap. In our three tests on gaps that end in an empty f level, HSE06 without spin–orbit coupling lay 0 to 1.1 eV above the measured optical gap.", "The remaining notes are on the crystal's structure and ground state.", "Few compounds of Pa have been made, so a missing competing phase is likelier than usual.", "Where empty 5f levels set the gap, that in r²SCAN can be far narrower than a hybrid functional's, and we haven't tested it against measurement.", "With spin–orbit coupling a gap in r²SCAN is usually too narrow, so it needn't be nearer the real one than the gap without."], "structure": {"cell": {"a": 8.681}, "sites": [["Rb", "8c", 0.25, 0.25, 0.25], ["Bi", "2a", 0, 0, 0], ["Pa", "6b", 0, 0.5, 0.5], ["O", "12d", 0.25, 0, 0.5], ["O", "12e", 0.2471, 0, 0]], "relaxed_in": "r²SCAN", "starting_structure": "a calculated one from the Alexandria database"}, "values": {"refractive_index_at_long_wavelengths": 2.06, "electronic_permittivity": 4.25, "refractive_index_at_589_nm": 2.14, "abbe_number": 16, "onset_of_direct_absorption_at_1_per_μm_eV": 3.22, "onset_above_band_gap_eV": 0.38, "onset_of_direct_absorption_at_10_per_μm_eV": 3.51, "direct_absorption_at_589_nm_per_μm": 0, "efficiency_of_an_ideal_solar_cell_0.5_μm_thick_by_direct_absorption_percent": 3.5}, "ground_state": {"method": "r²SCAN", "program": "dft", "energy_above_hull_meV_per_atom": 5, "magnetic_order": "none"}, "notes_on_the_results": {"notes": ["Every transition is moved up by 0.96 eV, which makes the least direct gap 2.85 eV, as in HSE06. That is also its band gap. The calculated cell is nearly 4 copies of a smaller one, whose bands it folds together, so the least direct gap here may be an indirect gap of that smaller cell.", "The transition across r²SCAN's least direct gap, at Γ in this cell's folded zone, is weak: its Kane energy 2|p|²/m is 0.15 eV, as a mean over polarisations. That is summed over the 3 transitions within about 0.03 eV of the lowest. The first transition at that point whose mean Kane energy is 1 eV or more lies 0.79 eV higher.", "Direct absorption that is under 1 per μm, but can still matter in a thick piece, begins at the least direct gap of 2.85 eV.", "Up to 10 eV, the mean ε₂, smoothed by 0.1 eV, has 6 peaks, of which the lowest in energy and the most prominent are 3.0 at 3.8 eV, 4.7 at 5.7 eV, 4.9 at 7.2 eV and 4.1 at 9.5 eV.", "Sunlight (AM1.5G) offers 2.8 mA/cm² above the band gap of 2.85 eV, of which a film 500 nm thick on a mirror, with no reflection at its front, absorbs 1.5. With only the radiative loss of a perfect absorber with that gap, a film's efficiency would be 3.5%.", "Spin–orbit coupling, which is left out, narrows the band gap by 0.39 eV, and may move the onsets by as much. The Abbe number would be lower, with the edge so near to blue light. A solar cell's efficiency could be far from this one."]}, "run_times": {"this_property": ["HSE06 single point with band energies (20 atoms, 3×3×3 k-mesh, bands at 3 k-points): 49 s on 16 vCPUs (AMD EPYC).", "r²SCAN single point with independent-particle optics (20 atoms, 4×4×4 k-mesh, 184 bands, k·p interpolation between the k-points): 55 s on 4 vCPUs (Intel Xeon).", "r²SCAN single point with independent-particle optics (20 atoms, 4×4×4 k-mesh, 1 k-point for the optics, 67 empty bands): 29 s on 4 vCPUs (Intel Xeon).", "Together these used 19 vCPU-minutes."]}}